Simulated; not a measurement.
{"formula": "PbSnTe2", "space_group": "R3m", "property": "vacancy", "of": {"defect": "Te vacancy", "charge": 0}, "method": {"name": "r²SCAN+rVV10 supercell, relaxed in a fixed cell", "program": "dft", "known_error": "In 25 pure metals the vacancy's energy was 0.3 eV from the measured one on average and up to 1.1 eV off, and five vacancies other than O's in compounds with a gap were 0.2 to 1.1 eV too low; no alloy or metallic compound was checked, and of magnetic compounds only two oxides, whose O vacancies were 0.3 and 0.9 eV too high."}, "notes": ["Only the neutral defect was calculated, though in a crystal with a gap a charged one may cost less.", "An element's sites are numbered in the order in which the structure lists them.", "The values leave out spin–orbit coupling.", "The remaining notes are on the crystal's structure and ground state.", "Without spin–orbit coupling, the gap in r²SCAN+rVV10 of a compound of Pb, Bi or Po can be far wider than the real one, as it is in PbTe and Bi₂Te₃.", "With spin–orbit coupling a gap in r²SCAN+rVV10 is usually too narrow, so it needn't be nearer the real one than the gap without."], "caution": "The crystal's structure or ground state is in some doubt; see the notes after the results.", "values": {"formation_energy_with_its_atom_put_in_its_element_eV": null, "element_as": null, "change_of_net_moment_muB": null}, "structure": {"cell": {"a": 4.42, "c": 24.235}, "sites": [["Pb", "3a", 0, 0, 0], ["Sn", "3a", 0, 0, 0.172], ["Te", "3a", 0, 0, 0.5937], ["Te", "3a", 0, 0, 0.7713]], "relaxed_in": "r²SCAN+rVV10", "starting_structure": "a calculated one from the Alexandria database"}, "ground_state": {"method": "r²SCAN+rVV10", "program": "dft", "energy_above_hull_meV_per_atom": 58, "magnetic_order": "none"}, "notes_on_the_results": {"notes": ["Its energy isn't settled. Of the 47 atoms over 5.4 Å away, it moves 3 by more than the 0.5 Å that is allowed. The largest such move is Pb's 0.60 Å, so the supercell may be too small for it, or the crystal unstable. In a supercell of 64 atoms that repeats every 13.0 Å, the calculation gave 2.00 eV for the vacancy on Te2, against trigonal Te (space group P3_121). A lone vacancy's energy in this crystal may be very different, so nothing here counts as a value. A learned potential (PET-OMat) gave DFT its first guess.", "The remaining notes are on the crystal's structure and ground state.", "Another structure of this formula, one from the Materials Project in space group R-3m, lies 53 meV per atom below the crystal."]}, "run_times": {"this_property": ["The learned potential PET-OMat, relaxations of a supercell with a vacancy (63 atoms, 2 defect positions): 70 s on 16 vCPUs (AMD EPYC).", "r²SCAN+rVV10 relaxation in a fixed cell, 5 runs (9 k-points): from 51 s (63 atoms, 8 steps) to 2.3 min (63 atoms, 10 steps) on 16 vCPUs (AMD EPYC), summing to 7.5 min.", "r²SCAN+rVV10 single point, 11 runs (63 atoms): from 19 s (9 k-points) to 88 s (9 k-points, spin-polarised) on 16 vCPUs (AMD EPYC), summing to 11 min.", "r²SCAN+rVV10 single point, 2 runs (4 atoms): 6 s (144 k-points) and 10 s (432 k-points) on 4 vCPUs (AMD EPYC).", "Together these used 5.2 vCPU-hours.", "Its runs, timed or not, include those on the perfect crystal, but not any shared ones behind its element's energy."]}}